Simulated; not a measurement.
{"formula": "Gd2UN4", "space_group": "Pbam", "property": "relaxed structure and formation energy", "method": {"name": "r²SCAN", "program": "dft", "known_error": "On compounds of Pa to Cm in our tests, with or without rVV10, it missed over 50 measured formation enthalpies by 0.07 to 0.08 eV per atom and 147 volumes by 2.2% on average. Its competing phases and elements may have used any of our builds. Put on one zero, their energies agreed within 0.13 meV per atom in nine of ten, but about one magnetic run in fifty ended in another state."}, "notes": ["A learned potential took the relaxation's first steps, and DFT finished it. No distortion of lower symmetry was looked for, except any that an order of spins or orbitals brings, so the crystal may be unstable against one.", "The values with spin–orbit coupling rest on a further run, with no atom moved and the spins started along c. All the others leave it out. With Pa to Cm we haven't tested the coupling's effect on the formation energy against measurement, and it can differ much between functionals and between programs.", "The hull is built from a list of measured and predicted phases of these elements, in the same method. Most of those were relaxed by a learned potential and then loosely by DFT, which in a few left the potential's cell as it was.", "In our tests the cohesive energies of Th to Cm missed by up to 1 eV per atom.", "A label such as N1 counts that element's sites, in the structure's order.", "Our list of phases has no other structure of this formula, so none was compared.", "In our tests against measurement, r²SCAN bound U₂N₃ too strongly, by 0.12 to 0.15 eV per atom, though it had UN's formation energy right.", "Uranium has no stable isotope, so this crystal is radioactive.", "The gap in r²SCAN is typically 20 to 30% too narrow, by our tests.", "With spin–orbit coupling a gap in r²SCAN is usually too narrow, so it needn't be nearer the real one than the gap without.", "r²SCAN can choose the wrong magnetic order, or give one to a crystal that really has none."], "structure": {"cell": {"a": 5.856, "b": 9.808, "c": 3.552}, "sites": [["Gd", "4g", 0.0638, 0.3228, 0], ["U", "2b", 0, 0, 0.5], ["N", "4g", 0.2297, 0.0439, 0], ["N", "4h", 0.1431, 0.808, 0.5]], "relaxed_in": "r²SCAN", "before_relaxation": {"source": "a guess, made by putting other elements into another crystal's structure, and relaxing or resizing it with learned potentials", "space_group": "Pbam", "cell": {"a": 5.872, "b": 9.85, "c": 3.552}, "sites": [["Gd", "4g", 0.0655, 0.3235, 0], ["U", "2b", 0, 0, 0.5], ["N", "4g", 0.2298, 0.0437, 0], ["N", "4h", 0.1432, 0.8086, 0.5]]}}, "values": {"formation_energy_eV_per_atom": -1.762, "energy_above_hull_meV_per_atom": 0, "cohesive_energy_eV_per_atom": 6.43, "band_gap_eV": 1.3, "gap_is_direct": false, "least_direct_gap_eV": 1.67, "density_g_per_cm3": 9.91, "volume_Å3_per_atom": 14.57, "magnetic_order": "antiferromagnetic", "kind_of_order_is_decided_in_this_method": true, "net_moment_μB_per_formula_unit": 0.0, "formation_energy_with_spin_orbit_eV_per_atom": -1.792, "band_gap_with_spin_orbit_eV": 1.11, "dimensions_of_bonding": 3, "is_polar": false, "nearest_neighbours_Å": {"U–N": 2.06, "Gd–N": 2.35}, "neighbours": {"Gd": "7 N (6 at 2.35 to 2.50 and 1 at 2.90 Å), 5 Gd (2 at 3.26 and 3 at 3.55 Å) and 4 U (2 at 3.56 and 2 at 3.65 Å)", "U": "6 N (2 at 2.06 and 4 at 2.27 Å), 2 U at 3.55 Å and 8 Gd (4 at 3.56 and 4 at 3.65 Å) [UN₆ octahedron, uneven bonds, angles 77 to 103°]", "N1": "2 U at 2.27 Å and 3 Gd (1 at 2.35, 1 at 2.48 and 1 at 2.90 Å)", "N2": "1 U at 2.06 Å and 4 Gd (2 at 2.47 and 2 at 2.50 Å)"}, "lowest_mixture_of_other_formulas": [{"formula": "GdN", "space_group": "Fm-3m", "share_of_atoms": 0.571, "formation_energy_eV_per_atom": -1.779, "structure_is_from": "the Materials Project"}, {"formula": "UN2", "space_group": "Fm-3m", "share_of_atoms": 0.429, "formation_energy_eV_per_atom": -1.558, "structure_is_from": "the Materials Project"}], "energy_above_that_mixture_meV_per_atom": -78}, "notes_on_the_results": {"notes": ["Through its 7 N, Gd shares faces with 2 Gd, edges with 3 Gd and 4 U, and corners with 6 Gd and 2 U. Through its 6 N, U shares edges with 8 Gd and 2 U, and corners with 4 Gd.", "The formation energy is relative to ferromagnetic hcp Gd, α-U and N₂ molecules.", "The relaxed crystal is itself among the listed phases, one built by analogy with a form of Sm₂UN₄.", "The band gap is indirect, from the zone-boundary point k = (0, 0, 0.5) to a point near k = (0.44, 0.46, 0). The least direct gap lies at the zone-boundary point k = (0, 0, 0.5). Here k is in the reciprocal axes of the conventional cell."]}, "run_times": {"relaxation_and_ground_state": ["The learned potential PET-OMat, first guess at the structure, which DFT may not use (14 atoms): 17 s on 4 vCPUs (Intel Xeon).", "r²SCAN single point, 11 runs (spin-polarised): from 12 s (14 atoms, 48 k-points) to 39 s (28 atoms, 24 k-points, light settings) on 4 vCPUs, summing to 4.3 min.", "r²SCAN single point, 7 runs (spin-polarised): from 9 s to 40 s (both of those: 14 atoms, 180 k-points) on 16 vCPUs, summing to 2.2 min.", "r²SCAN relaxation (14 atoms, 48 k-points, spin-polarised, 8 steps): 66 s on 16 vCPUs (Intel Xeon).", "r²SCAN single point with band energies, 3 runs (14 atoms, 180 k-points, spin-polarised): from 23 s (bands at 25 k-points) to 43 s (bands at 85 k-points) on 16 vCPUs (Intel Xeon), summing to 99 s.", "r²SCAN single point with band energies (14 atoms, 30 k-points, bands at 15 k-points, spin-polarised): 27 s on 4 vCPUs (Intel Xeon).", "r²SCAN+SOC single point with band energies, 2 runs (14 atoms, 30 k-points): 34 s (bands at 15 k-points) and 37 s (with a search for the band edges over many further k-points) on 16 vCPUs (Intel Xeon).", "Together these used 2.0 vCPU-hours."]}}